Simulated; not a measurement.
{"formula": "La2Mn3Sb3O14", "space_group": "C2/m", "property": "electric field gradients and quadrupole couplings", "method": {"name": "r²SCAN+U (U = 1.7 eV on Mn)", "program": "dft", "known_error": "In our tests on 74 crystals, none a known magnet or with a U, 83 quadrupole couplings lay typically 10% from the measured ones, but small ones can be far off, and in four salts with nearly degenerate d orbitals Fe's Mössbauer splittings were mostly 1.6 to 3 times too large."}, "notes": ["The gradients are for atoms at rest. Vzz is the tensor's principal value of largest size. A coupling is the size of eQVzz/h, for the isotope's tabulated quadrupole moment Q (Stone, IAEA, INDC(NDS)-0833, 2021). A site's number counts its element's sites in the structure's order.", "Spin–orbit coupling is left out, which can move the gradients at and beside Sb. In our tests it moved some heavy elements' by next to nothing, and Bi's in Bi₂Se₃ by over half.", "The gradients are those of the magnetic state, whose order, uneven filling of the orbitals or slight distortion can give a site a gradient or an asymmetry that the structure's symmetry forbids. Where it makes a site's atoms differ, the largest is given. An NQR line leaves out the hyperfine field of that order, which would split it.", "The remaining notes are on the crystal's structure and ground state.", "In our tests on oxides of divalent Mn or Ni, the gap in r²SCAN with a U was mostly too narrow, by up to 1.8 eV.", "r²SCAN+U can choose the wrong magnetic order, or give one to a crystal that really has none."], "caution": "Some of these results are doubtful; see the notes after them.", "structure": {"cell": {"a": 12.683, "b": 7.364, "c": 7.272, "beta": 124.67}, "sites": [["La", "2a", 0, 0, 0], ["La", "2c", 0, 0, 0.5], ["Mn", "2b", 0, 0.5, 0], ["Mn", "4f", 0.25, 0.25, 0.5], ["Sb", "2d", 0, 0.5, 0.5], ["Sb", "4e", 0.25, 0.25, 0], ["O", "4i", 0.1452, 0, 0.398], ["O", "4i", 0.1749, 0, 0.9169], ["O", "4i", 0.4321, 0, 0.6849], ["O", "8j", 0.1241, 0.3005, 0.6731], ["O", "8j", 0.1287, 0.2908, 0.076]], "relaxed_in": "r²SCAN+U (U = 1.7 eV on Mn)", "starting_structure": "a calculated one from the Materials Project"}, "values": {"sites": {"La1": {"Vzz_1e21_V_per_m2": -13.2, "asymmetry": 0.81, "isotope": "139La", "quadrupole_coupling_size_MHz": 65.7, "highest_NQR_line_MHz": 13.1}, "La2": {"Vzz_1e21_V_per_m2": -17.6, "asymmetry": 0.01, "isotope": "139La", "quadrupole_coupling_size_MHz": 87.5, "highest_NQR_line_MHz": 18.8}, "Mn1": {"Vzz_1e21_V_per_m2": 8.32, "asymmetry": 0.12, "isotope": "55Mn", "quadrupole_coupling_size_MHz": 66.4, "highest_NQR_line_MHz": 19.8}, "Mn2": {"Vzz_1e21_V_per_m2": -8.82, "asymmetry": 0.17, "isotope": "55Mn", "quadrupole_coupling_size_MHz": 70.4, "highest_NQR_line_MHz": 21.0}, "Sb1": {"Vzz_1e21_V_per_m2": -10.5, "asymmetry": 0.28, "Vzz_axis": "towards a neighbouring O", "isotope": "121Sb", "quadrupole_coupling_size_MHz": 138, "highest_NQR_line_MHz": 40.9}, "Sb2": {"Vzz_1e21_V_per_m2": -18.8, "asymmetry": 0.22, "Vzz_axis": "towards a neighbouring O", "isotope": "121Sb", "quadrupole_coupling_size_MHz": 246, "highest_NQR_line_MHz": 73.2}, "O1": {"Vzz_1e21_V_per_m2": 4.01, "asymmetry": 0.89, "isotope": "17O", "quadrupole_coupling_size_MHz": 2.48, "highest_NQR_line_MHz": 0.669}, "O2": {"Vzz_1e21_V_per_m2": 7.61, "asymmetry": 0.91, "isotope": "17O", "quadrupole_coupling_size_MHz": 4.71, "highest_NQR_line_MHz": 1.26}, "O3": {"Vzz_1e21_V_per_m2": 9.93, "asymmetry": 0.51, "isotope": "17O", "quadrupole_coupling_size_MHz": 6.15, "highest_NQR_line_MHz": 1.76}, "O4": {"Vzz_1e21_V_per_m2": 8.65, "asymmetry": 0.69, "isotope": "17O", "quadrupole_coupling_size_MHz": 5.36, "highest_NQR_line_MHz": 1.49}, "O5": {"Vzz_1e21_V_per_m2": 9.41, "asymmetry": 0.33, "isotope": "17O", "quadrupole_coupling_size_MHz": 5.82, "highest_NQR_line_MHz": 1.71}}}, "ground_state": {"method": "r²SCAN+U", "program": "dft", "energy_above_hull_meV_per_atom": 46, "magnetic_order": "ferrimagnetic", "kind_of_order_is_decided_in_this_method": false}, "notes_on_the_results": {"notes": ["By Löwdin's projections, Sb1's p orbital along the axis of Vzz holds 0.60 electrons, and the two across it 0.59 each on average; Sb2's p orbital along the axis of Vzz holds 0.60 electrons, and the two across it 0.58 each on average. These counts move charge from anions to cations, so they compare only between sites with like neighbours, and to about 0.03 electron. In our tests an imbalance of under 0.2 electron followed the gradient poorly.", "Where the asymmetry is near 1, Vzz's sign and axis say little.", "The remaining notes are on the crystal's structure and ground state.", "The magnetic order is undecided, since the lowest states are too close to rank with confidence.", "The gap depends on the order: in r²SCAN+U and on the same k-points, another state, with opposed spins and no net moment, has a gap that is 0.16 eV wider.", "The electrons with a U may settle in several states, and this is the lowest that a search found in this cell."]}, "run_times": {"this_property": ["r²SCAN+U single point with electric field gradients (22 atoms, 144 k-points, spin-polarised): 63 s on 16 vCPUs (AMD EPYC).", "r²SCAN+U single point (22 atoms, 144 k-points, spin-polarised): 61 s on 16 vCPUs (AMD EPYC).", "Together these used 33 vCPU-minutes."]}}